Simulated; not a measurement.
{"formula": "ZnFe2O4", "space_group": "Fd-3m", "property": "effective masses", "method": {"name": "r²SCAN+U without spin–orbit coupling or phonons, as the bare bands' conductivity masses, averaged over each edge's carriers at 300 K", "program": "The DFT code and BoltzTraP2 26.3.1"}, "notes": ["The distance to the next band is the least at one k-point, among the states within 0.1 eV of the edge.", "The masses are averaged over magnetic domains.", "The moments are held in their order, which a real crystal may have lost at 300 K. Another order, even of nearly the same energy, can halve or double a heavy mass.", "These masses can depend strongly on the U, and with the same U two codes differed by a quarter in one of our tests. Real carriers in such a crystal may hop as small polarons, which are left out.", "The remaining notes are on the crystal's structure and ground state.", "In our tests on oxides, the gap in r²SCAN with a U missed measured ones by 0.5 eV on average, and was about as often too wide as too narrow.", "r²SCAN+U can choose the wrong magnetic order, or give one to a crystal that really has none."], "caution": "Some of these results are doubtful; see the notes after them.", "values": {"electron_mass_mₑ": 2.3, "electron_density_of_states_mass_mₑ": 2.9, "effective_density_of_conduction_states_at_300_K_per_cm3": 1.2e+20, "distance_to_the_next_conduction_band_of_its_spin_eV": 0.15, "hole_mass_mₑ": 3.2, "hole_density_of_states_mass_mₑ": 5.9, "effective_density_of_valence_states_at_300_K_per_cm3": 3.6e+20, "distance_to_the_next_valence_band_of_its_spin_eV": 0.0}, "structure": {"origin_choice": 2, "cell": {"a": 8.449}, "sites": [["Zn", "8a", 0.125, 0.125, 0.125], ["Fe", "16d", 0.5, 0.5, 0.5], ["O", "32e", 0.26, 0.26, 0.26]], "relaxed_in": "r²SCAN+U (U = 2.5 eV on Fe)", "starting_structure": "a measured one from the Crystallography Open Database"}, "ground_state": {"method": "r²SCAN+U", "program": "dft", "energy_above_hull_meV_per_atom": 0, "magnetic_order": "antiferromagnetic"}, "notes_on_the_results": {"notes": ["The magnetic cell is twice as large as the crystal's primitive cell. That folds the bands, so the next band can be the same one, brought from another wavevector."], "on_the_method": {"known_error": "We have no test on magnets or on bands as narrow as its holes', whose masses depend strongly on the functional and the U, and whose real carriers often hop as small polarons."}}, "run_times": {"this_property": ["r²SCAN+U single point with band energies, 5 runs (28 atoms, 216 k-points, spin-polarised): from 2.5 min (bands at 215 k-points) to 8.2 min (bands at 320 k-points) on 16 vCPUs, summing to 23 min.", "BoltzTraP2, band interpolation and Boltzmann transport (28 atoms, 20 bands, 456 irreducible k-points): 7 s on 4 vCPUs (Intel Xeon).", "Together these used 6.1 vCPU-hours."]}}